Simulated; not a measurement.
{"formula": "Mn2PdO6", "space_group": "C2/m", "property": "dielectric response", "method": {"name": "r²SCAN+U+rVV10 (U = 1.7 eV on Mn) finite displacements for the vibrations and the Born charges, by forces and Berry phases, and HSE06 perturbation theory for the electronic permittivity, at 0 K, in its magnetic order", "program": "dft", "known_error": "In our tests of this method on magnetic insulators in which HSE06 gave a value, most of them with a U, the electronic permittivity was typically 5% from the measured one (12 crystals, whose mean errors reached 10%), and the static one typically 7% (15, many measured at room temperature, whose mean errors reached 21%), but no tested crystal was made of layers or chains."}, "notes": ["Perturbation theory here doesn't take r²SCAN with spin, so the electronic permittivity is HSE06's, on the same structure.", "The indices and the reflectance, at normal incidence, hold well below the gap and above the vibrations, and the polarisability is by Clausius and Mossotti's relation. A single permittivity is a mean over directions, and the single index and the reflectance follow from the mean electronic permittivity. The principal indices are listed lowest first, and the birefringence is their spread.", "Tensors have x along a and y in the plane of a and b, and a Born tensor is that of the atom at its site's listed position, with a row for each direction of the field. An element's sites are numbered in the structure's order.", "The listed frequencies are harmonic, at Γ and transverse, with each degenerate set given once. Stability away from Γ wasn't calculated.", "The remaining notes are on the crystal's structure and ground state.", "In our tests on oxides, the gap in r²SCAN with a U missed measured ones by 0.5 eV on average, and was about as often too wide as too narrow.", "r²SCAN+U+rVV10 can choose the wrong magnetic order, or give one to a crystal that really has none."], "structure": {"cell": {"a": 12.155, "b": 2.918, "c": 5.533, "beta": 98.15}, "sites": [["Mn", "4i", 0.331, 0, 0.6625], ["Pd", "2a", 0, 0, 0], ["O", "4i", 0.1646, 0, 0.1114], ["O", "4i", 0.1748, 0, 0.5642], ["O", "4i", 0.4887, 0, 0.7531]], "relaxed_in": "r²SCAN+U+rVV10 (U = 1.7 eV on Mn)", "starting_structure": "a calculated one from the Alexandria database"}, "values": {"static_permittivity": 13.4, "electronic_permittivity": 7.03, "ionic_permittivity": 6.35, "refractive_index": 2.65, "principal_refractive_indices": [1.767, 2.981, 3.013], "birefringence": 1.245, "reflectance_below_the_gap": 0.205, "electronic_polarisability_Å3_per_formula_unit": 15.5, "static_permittivity_tensor": [[10.5, 0, 7.5], [0, 18.3, 0], [7.5, 0, 11.3]], "electronic_permittivity_tensor": [[5.95, 0, 2.97], [0, 8.89, 0], [2.97, 0, 6.25]], "born_charges_e": [{"site": "Mn", "mean": 4.33, "tensor": [[3.56, 0, 2.34], [0, 5.74, 0], [2.41, 0, 3.71]]}, {"site": "Pd", "mean": 3.3, "tensor": [[2.51, 0, 1.94], [0, 4.34, 0], [1.77, 0, 3.04]]}, {"site": "O1", "mean": -1.93, "tensor": [[-1.51, 0, -1.11], [0, -2.64, 0], [-0.96, 0, -1.66]]}, {"site": "O2", "mean": -2.21, "tensor": [[-1.85, 0, -1.19], [0, -2.88, 0], [-1.21, 0, -1.9]]}, {"site": "O3", "mean": -1.84, "tensor": [[-1.45, 0, -1.01], [0, -2.39, 0], [-1.12, 0, -1.67]]}], "infrared_active_frequencies_cm-1": [139, 199, 297, 449, 491, 491, 504, 531, 557, 579, 605, 636], "permittivity_that_each_adds": [0.01, 0.13, 0.03, 2.43, 0.02, 3.0, 0.06, 0.01, 0.56, 0.01, 0.08, 0.0], "other_optical_frequencies_cm-1": [146, 229, 349, 437, 488, 511, 535, 541, 547, 557, 589, 624], "highest_polar_longitudinal_frequency_cm-1": 700}, "ground_state": {"method": "r²SCAN+U+rVV10", "program": "dft", "energy_above_hull_meV_per_atom": 75, "magnetic_order": "antiferromagnetic"}, "notes_on_the_results": {"notes": ["Light that passes straight through the layers has indices of 2.981 and 3.013, which differ by 0.031.", "For a field straight across the layers the static permittivity is 3.41. Of the 6.35 that the ions add to the mean permittivity, 3.00 comes from the vibration at 491 cm⁻¹ (kinetic energy 68% O and 26% Mn), 2.43 from that at 449 cm⁻¹ (70% O and 30% Mn) and 0.56 from that at 557 cm⁻¹ (80% O and 20% Pd). The lowest vibration that adds 0.1 or more is at 199 cm⁻¹ (45% Pd, 34% Mn and 20% O), and adds 0.13. The polar vibrations' mean frequency, weighted by what each adds and taken over inverse squares, is 456 cm⁻¹.", "The lowest optical vibration's kinetic energy is 44% Pd, 29% Mn and 27% O, and the highest one's 84% O and 11% Pd.", "The structure's symmetry forbids piezoelectricity.", "For comparison, the crystal was relaxed again and calculated wholly in PBEsol, with a U of 3.9 eV on Mn, without dispersion forces. Its volume there is 10.9% larger. Its gap on the k-mesh is then 1.53 eV. That gives a mean electronic permittivity of 7.34 and a static one of 12.3, with the lowest vibration at 134 cm⁻¹. That relaxation, and any run in PBEsol with phonons or Berry phases, count in this record's times, but not in its values."]}, "run_times": {"this_property": ["r²SCAN+U+rVV10 finite-difference Γ-point phonons with their ground state (18 atoms, 80 k-points, spin-polarised): 5.8 min on 16 vCPUs (Intel Xeon).", "r²SCAN+U+rVV10 single point with Berry-phase polarisation, 37 runs (18 atoms, 180 k-points, spin-polarised): 15 s to 1.7 min each on 16 vCPUs, summing to 20 min.", "HSE06 single point (18 atoms, 24 k-points, spin-polarised): 30 s on 16 vCPUs (AMD EPYC).", "HSE06 DFPT permittivity and Born charges with their ground state (18 atoms, 24 k-points, further k-points of its own for the field's response, spin-polarised): 8.2 min on 16 vCPUs (AMD EPYC).", "PBEsol+U single point (18 atoms, 48 k-points, spin-polarised): 14 s on 4 vCPUs (AMD EPYC).", "PBEsol+U relaxation, 3 runs (18 atoms, spin-polarised): from 6 s (48 k-points, 2 steps) to 24 s (48 k-points, 10 steps) on 16 vCPUs (AMD EPYC), summing to 51 s.", "PBEsol+U single point with band energies, 3 runs (18 atoms, 196 k-points, spin-polarised): from 15 s (bands at 41 k-points) to 22 s (bands at 103 k-points) on 16 vCPUs (AMD EPYC), summing to 56 s.", "PBEsol+U DFPT Γ-point phonons, permittivity and Born charges with their ground state (18 atoms, 80 k-points, further k-points of its own for the field's response, spin-polarised): 1.9 min on 16 vCPUs (AMD EPYC).", "Together these used 10 vCPU-hours."]}}